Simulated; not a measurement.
{"series": "About 7.5 foreign atoms per nm² between two crystals of ZrSi2(001)", "what_changes": "their element", "about": "These values are gathered from the members' own records, and the series may have further members that aren't given here. A pair of members is compared in the methods that have both. The methods disagree on it if two put it in opposite orders, each by more than any stated margin, and it's otherwise too close to tell if one is within that margin. Signs are counted likewise. A percentage is null where the mean size is within the margin. Agreement between methods doesn't show that they're right.", "quantities": [{"quantity": "the specific resistance at 300 K, in fΩ m²", "methods_and_checks": ["Landauer transmission at zero bias between perfect leads, by plane-wave DFT, with every method on one structure. The value is 1/G − (1/G₁ + 1/G₂)/2, where G₁ and G₂ are the ballistic conductances of the two leads alone. A join with foreign atoms is in the lowest form that was found with the conductors' faces free to rearrange, and not as a process would leave it. Leads of one conductor are aligned or twinned, so their clean join has no ordinary grain boundary and little or no resistance, whereas two conductors' has its own. Its values can differ twofold between nearly tied forms, or between repeats. This method missed its lab check. On sharp joins of 27 pairs of elemental metals, the main method differed from the resistances measured in cold, mostly sputtered multilayers by a factor of 1.8 on average, with 16 too high, and several off by over threefold. A magnet counted by a quarter of the sum of its two spins' resistances. Without the 4 pairs that mix most in those samples the mean factor was 1.6. Where two pairs' measurements differ by over 75%, it ordered them rightly 83% of the time. Through a layer of h-BN it was many orders of magnitude under the one measurement, whose transferred sheet may not have been in clean contact. We found no usable measurement for a conducting liner, a residue or a compound's join."], "members": [{"member": "Cl", "note": "It has 7.3 per nm². From the bottom up, the repeat's layers of atoms around the Cl are 6 Si + 3 Zr / 2 Si / 3 Cl + 1 Zr / 3 Cl + 1 Zr / 2 Si / 6 Si + 3 Zr, with 1.0, 1.6, 1.2, 1.6 and 1.0 Å between their mean heights. The plane there that the fewest bonds between the leads' atoms cross has 6% as many as in the lower crystal, counting a bond as fading from 2.8 to 3.13 Å. In r²SCAN, PBEsol and LAK: a crystal's potential in the slab strays from its bulk's by over 0.15 eV somewhere, so the slab may be too short. Other forms, in r²SCAN: 26.8 (0.01 J/m² higher) and 48.9 (0.04 J/m² higher).", "r²SCAN": 15.8, "PBEsol": 14.2, "LAK": 17.0}, {"member": "F", "note": "It has 7.3 per nm². From the bottom up, the repeat's layers of atoms around the F are 6 Si + 3 Zr / 6 Si + 3 Zr / 3 F + 3 Si + 3 Zr / 3 F / 3 Si / 6 Si + 3 Zr / 6 Si + 3 Zr, with 1.9, 1.8, 1.2, 0.9, 1.1 and 1.8 Å between their mean heights. The plane there that the fewest bonds between the leads' atoms cross has 11% as many as in the lower crystal, counting a bond as fading from 2.8 to 3.13 Å. In r²SCAN, PBEsol and LAK: a crystal's potential in the slab strays from its bulk's by over 0.15 eV somewhere, so the slab may be too short. Other forms, in r²SCAN: 5.81 (0.09 J/m² higher) and 12.6 (0.11 J/m² higher).", "r²SCAN": 9.99, "PBEsol": 8.62, "LAK": 11.0}, {"member": "O", "note": "It has 7.3 per nm². From the bottom up, the repeat's layers of atoms around the O are 6 Si + 3 Zr / 6 Si + 3 Zr / 7 Si + 4 O + 4 Zr (over 1.8 Å) / 2 O + 1 Si / 6 Si + 3 Zr / 6 Si + 3 Zr, with 1.9, 2.3, 1.7, 1.0 and 1.8 Å between their mean heights. The plane there that the fewest bonds between the leads' atoms cross has 21% as many as in the lower crystal, counting a bond as fading from 2.8 to 3.13 Å. In r²SCAN, PBEsol and LAK: a crystal's potential in the slab strays from its bulk's by over 0.15 eV somewhere, so the slab may be too short. Other forms, in r²SCAN: 6.22 (0.00 J/m² higher) and 7.28 (0.05 J/m² higher).", "r²SCAN": 6.09, "PBEsol": 5.7, "LAK": 6.35}], "agreement": {"margin": 0.02, "all methods": {"on_each_member's_sign": {"agree": 3, "disagree": 0}, "on_each_pair's_order": {"agree": 3, "disagree": 0}}, "PBEsol against r²SCAN": {"on_each_member's_sign": {"agree": 3, "disagree": 0}, "on_each_pair's_order": {"agree": 3, "disagree": 0}, "mean_difference": -1.12, "mean_absolute_difference_as_percent_of_the_mean_size": 10.5, "mean_absolute_difference_in_changes_between_members_as_percent_of_their_mean_size": 12.5}, "LAK against r²SCAN": {"on_each_member's_sign": {"agree": 3, "disagree": 0}, "on_each_pair's_order": {"agree": 3, "disagree": 0}, "mean_difference": 0.823, "mean_absolute_difference_as_percent_of_the_mean_size": 7.7, "mean_absolute_difference_in_changes_between_members_as_percent_of_their_mean_size": 9.7}}}, {"quantity": "the least work of separation that was found, with the foreign atoms free to take either face, in J/m²", "methods_and_checks": ["Plane-wave DFT, at 0 K, with the other methods as single points. A join with foreign atoms is in the lowest form that was found with the conductors' faces free to rearrange, and not as a process would leave it. Leads of one conductor are aligned or twinned, so their clean join has no ordinary grain boundary and little or no resistance, whereas two conductors' has its own. Its values can differ twofold between nearly tied forms, or between repeats. The work of separation is the least that was found for a cut at the join, with the foreign atoms free to take any place on either face, so a fast crack may need more. The leads' atoms only relax after each such move, though that can rebuild a face. None comes from or goes to the bulk on parting, so the faces keep any vacancies of the join. Works of adhesion missed our lab check, on 12 similar pairs, nearly all with Cu. Clean cells at 0 K differed from the measurements, most of which were made hot, by 99% of their size on average (10 too high)."], "members": [{"member": "Cl", "note": "It has 7.3 per nm². From the bottom up, the repeat's layers of atoms around the Cl are 6 Si + 3 Zr / 2 Si / 3 Cl + 1 Zr / 3 Cl + 1 Zr / 2 Si / 6 Si + 3 Zr, with 1.0, 1.6, 1.2, 1.6 and 1.0 Å between their mean heights. The plane there that the fewest bonds between the leads' atoms cross has 6% as many as in the lower crystal, counting a bond as fading from 2.8 to 3.13 Å. On parting, 1 Zr of the leads moved by over 1 Å (up to 2.0), and the work includes whatever that rebuilding gains.", "r²SCAN": 0.45, "PBEsol": 0.46, "RPBE": 0.18}, {"member": "F", "note": "It has 7.3 per nm². From the bottom up, the repeat's layers of atoms around the F are 6 Si + 3 Zr / 6 Si + 3 Zr / 3 F + 3 Si + 3 Zr / 3 F / 3 Si / 6 Si + 3 Zr / 6 Si + 3 Zr, with 1.9, 1.8, 1.2, 0.9, 1.1 and 1.8 Å between their mean heights. The plane there that the fewest bonds between the leads' atoms cross has 11% as many as in the lower crystal, counting a bond as fading from 2.8 to 3.13 Å. On parting, 1 Zr of the leads moved by over 1 Å (up to 1.2), and the work includes whatever that rebuilding gains.", "r²SCAN": 1.1, "PBEsol": 1.1, "RPBE": 0.56}, {"member": "O", "note": "It has 7.3 per nm². From the bottom up, the repeat's layers of atoms around the O are 6 Si + 3 Zr / 6 Si + 3 Zr / 7 Si + 4 O + 4 Zr (over 1.8 Å) / 2 O + 1 Si / 6 Si + 3 Zr / 6 Si + 3 Zr, with 1.9, 2.3, 1.7, 1.0 and 1.8 Å between their mean heights. The plane there that the fewest bonds between the leads' atoms cross has 21% as many as in the lower crystal, counting a bond as fading from 2.8 to 3.13 Å. On parting, 2 Si + 1 Zr of the leads moved by over 1 Å (up to 1.4), and the work includes whatever that rebuilding gains.", "r²SCAN": 1.38, "PBEsol": 1.53, "RPBE": 0.79}], "agreement": {"margin": 0.05, "all methods": {"on_each_member's_sign": {"agree": 3, "disagree": 0}, "on_each_pair's_order": {"agree": 3, "disagree": 0}}, "PBEsol against r²SCAN": {"on_each_member's_sign": {"agree": 3, "disagree": 0}, "on_each_pair's_order": {"agree": 3, "disagree": 0}, "mean_difference": 0.0533, "mean_absolute_difference_as_percent_of_the_mean_size": 5.5, "mean_absolute_difference_in_changes_between_members_as_percent_of_their_mean_size": 16.1}, "RPBE against r²SCAN": {"on_each_member's_sign": {"agree": 3, "disagree": 0}, "on_each_pair's_order": {"agree": 3, "disagree": 0}, "mean_difference": -0.467, "mean_absolute_difference_as_percent_of_the_mean_size": 47.8, "mean_absolute_difference_in_changes_between_members_as_percent_of_their_mean_size": 34.4}}}]}